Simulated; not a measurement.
{"title": "Selective deposition: H₂ [hydrogen] on what Ru(acac)₂(CO)₂ [bis(acetylacetonato)dicarbonylruthenium] leaves on AlN(0001), with NH₂ on three in four of the top Al atoms and NH₃ on the rest", "notation": "A star marks what is bound to the surface. acac is acetylacetonato and CO is carbonyl. Where an atom is called the face's, it may be the fragment's.", "series": [{"series": "Selective deposition: H₂ [hydrogen] on what Ru(acac)₂(CO)₂ [bis(acetylacetonato)dicarbonylruthenium] leaves on each surface", "what_changes": "the surface"}, {"series": "Selective deposition: H₂ [hydrogen] on what each precursor leaves on AlN(0001), with NH₂ on three in four of the top Al atoms and NH₃ on the rest", "what_changes": "the precursor"}, {"series": "Selective deposition: each co-reactant on what Ru(acac)₂(CO)₂ [bis(acetylacetonato)dicarbonylruthenium] leaves on AlN(0001), with NH₂ on three in four of the top Al atoms and NH₃ on the rest", "what_changes": "the co-reactant"}], "method": {"slab": "The slab was cut from the bulk crystal, with 4 bilayers, and H on three in four of the back's N atoms, which fills its bands. The lowest 2 bilayers and those H are held. The best arrangements from annealing with the learned potential PET-MAD-S were at most 0.01 eV lower in DFT. It carries the product of the fastest first reaction that was found, N–H* + Ru(acac)₂(CO)₂ → N–Ru(acac)(CO)₂* + Hacac. For this record DFT relaxed all but the 57 held atoms of the slab's 162 (Al₄₈RuC₇H₄₂N₆₀O₄), in a periodic cell of 10.75 by 10.75 Å at 120° (1.00 nm²) that is 32.5 Å high.", "dft": "Plane-wave PAW DFT, with a cutoff of 540 eV (around which the plane waves fade out), the Γ point alone, Gaussian smearing of 0.01 eV and a dipole correction. Each gas is one molecule in a box, at the same cutoff. Structures were converged on r²SCAN+rVV10's own forces, to 0.03 eV/Å unless a doubt says otherwise, by our optimiser, in which a learned potential only chooses the next point. Each energy is then a single point with a search for lower electronic states, magnetic ones included. The values in HSE06-D3(BJ), optB88-vdW, rev-vdW-DF2 and ωB97M-V are such single points on r²SCAN+rVV10's structures, and not those methods' own minima or saddles. The values on a finer k-mesh are single points on the same structures.", "search_for_poses": "The bound state is the lowest unreacted one that the searches for reactions met, so only places near the reacting sites were tried.", "search_for_reactions": "The sorts of reaction were chosen by rule, from the molecule's groups and the face's sites. Each was searched with the potential PET-MAD (PET-MAD-S 1.6, learned from r²SCAN without spin), with D3(BJ) added, from many docked starts at a few sites of each kind, by climbing from half-made bonds and by driving them. A second search with a learned potential proposed further paths. DFT followed the likeliest paths of the likeliest sorts, going by their tops and by how firmly their products are held. A product is its own path's, and a lower one may lie at another site. A saddle has a negative curvature in DFT, and was followed down on both sides. No barrier was searched for between the gas, the bound state and a path's own start. A lower path, or another reaction altogether, may exist.", "warnings": "The optimiser's points go through the program's interface for dynamics, which can warn of a trajectory's energy whenever the search jumps to an unrelated structure. A real change of electronic state at a given structure shows against its single point, and is then listed as a doubt.", "states": "All of these are r²SCAN+rVV10's, unless a key names another method. An atom's number is its place in the cell, and a bonded neighbour is any atom within about 1.3 times the sum of the covalent radii, which at a saddle can be a mere contact. Energies count from the surface before the step, with any arriving gas far away. An imaginary wavenumber is from DFT's curvature along a direction that the optimiser's model gave, so its size is a lower limit. A slab's gap and edges are those of the whole thin slab at its k-points, surface states and underside included, so they aren't the material's own. Where a molecule has no bound empty level, its LUMO is a state of its box. The dipole is the whole cell's, and is positive where its positive end is on top. Lists of vibrations hold the other atoms still, and so can give a smaller imaginary one. Positions are those of the molecule and the atoms that hold it, with the vacuum along +z."}, "known_errors": ["This method's transition states missed our check against measurements: r²SCAN+rVV10 put 18 of 19, mostly of small molecules on silicon and metals, lower against the gas than experiments do, and was off by 0.38 eV on average (76% of their mean size, or 3.7 decades in a rate at 250 °C), and rev-vdW-DF2 by 0.30 eV (59%). A second check judged r²SCAN+rVV10's mean errors by pass marks that we fixed beforehand. Its measurements are mostly of small molecules, and its desorptions mostly of weakly bound ones, near 200 K. The 55 free-energy barriers to desorption from metals were 22% off, mostly too high, which passes, but is no better than guessing one value for all (rev-vdW-DF2 was 30% off, mostly too low, and misses). Without Au and Ag r²SCAN+rVV10's error is 32%, which would miss. The 31 on bare oxides and graphite were 18% off, which passes (rev-vdW-DF2 was 29% off, and misses). The 20 prefactors of desorption were 1.5 decades off, mostly too high, which only just passes, but is no better than guessing one value for all. The 16 free-energy barriers to a first reaction on metals were 26% off, mostly too low, which misses (rev-vdW-DF2 was 26% off, mostly too low, and misses). The 14 free-energy barriers to a layer's decomposition on metals were 51% off, mostly too high, which misses, and is no better than guessing one value for all (rev-vdW-DF2 was 50% off, and misses). The worst was four times too high, in a perfect layer that left its fragments no free site, and 3 more layers gave no value. The 10 chances that a precursor reacts at a collision were 4.2 decades off, too high in 8, which misses, and is no better than guessing one value for all (rev-vdW-DF2 was 4.0 decades off, too high in 8, and misses). About half of those references are our estimates from the dose that saturates a face, whereas the calculation is for its best site. The 12 chances that H₂ or CH₄ reacts at a collision with a metal were 1.6 decades off, too high in 12, which passes (rev-vdW-DF2 was 1.0 decades off, too high in 10, and passes). The 43 full layers' densities were 27% off, which misses. On metals the outcome was right for 42 of 43 molecules that react on heating, and 18 of 27 that leave whole, which misses. Another 5 of its slowest cases hadn't ended. No rate was checked for a precursor of Mo, Ru or Hf, on a native oxide, or for any precursor on a layer.", "In r²SCAN+rVV10, 39 bound states moved by 0.02 eV on average (1% of the binding), and by 0.2 eV at most. The tops of 34 fastest reactions moved by 0.11 eV (11% of the barrier): four were lower by 0.1 to 0.5 eV, and three were higher, the worst by 0.8 and 1.2 eV. Once a slower reaction's top fell by 0.5 eV, which made it the fastest. Both searches share their potentials and their rules for sites, so they can miss the same path.", "Outside the rates, energies are electronic ones, extrapolated to no smearing, with no zero-point, thermal or entropy terms and no spin–orbit coupling. They hold for this slab and coverage, and the slab's size wasn't varied for this case.", "The face is one ideal slab, without steps, defects or impurities other than any that its description names, and it carries one such molecule in each cell.", "These are calculated steps on ideal slabs, and no forecast of whether or where a film grows, even where the methods agree. A rule that we built on such steps called 22 of 50 published cases of selective deposition rightly (44%), where always saying “no selectivity” gets 25."], "doubts": ["The fragment is taken as given. By r²SCAN+rVV10 at 250 °C and 10 Pa it forms at 10^-7.3 s⁻¹ for each site. That first reaction has doubts of its own.", "Some of these results are doubtful; see the notes after them."], "binding": {"value": {"quantity": "adsorption energy, which is negative where it binds. With its sign turned it's the barrier to desorption, if none lies in the way of adsorption", "eV": {"r²SCAN+rVV10": -0.08, "HSE06-D3(BJ)": -0.08, "optB88-vdW": -0.11, "rev-vdW-DF2": -0.07, "ωB97M-V": -0.1, "r²SCAN+rVV10 on a finer k-mesh": -0.08}, "agreement": "The slab's 5 methods with dispersion agree on the sign, and span 0.04 eV, about a value near zero."}, "held_by": "no bond or hydrogen bond, going by distances", "shortest_distances_Å": {"its H to the face's N": 2.73}, "states": {"the surface alone": {"bonded_neighbours_Å": {"N133": "H135 1.01, H134 1.02, Al93 1.86", "C148": "H155 1.08, C149 1.38, C146 1.43"}, "bader_charges_e": {"N133": -1.53, "C148": -0.07}, "gap_eV": {"r²SCAN+rVV10": 2.41, "HSE06-D3(BJ)": 3.09}, "band_edges_from_the_vacuum_eV": {"r²SCAN+rVV10": {"highest_filled": -5.31, "lowest_empty": -2.9}, "HSE06-D3(BJ)": {"highest_filled": -6.0, "lowest_empty": -2.91}}, "dipole_e_Å": -1.17}, "the free molecule": {"bonded_neighbours_Å": {"H163": "H164 0.74", "H164": "H163 0.74"}, "bader_charges_e": {"H163": 0.0, "H164": 0.0}, "homo_lumo_gap_eV": {"r²SCAN+rVV10": 10.91, "HSE06-D3(BJ)": 11.49}}, "the bound molecule": {"bonded_neighbours_Å": {"N133": "H135 1.01, H134 1.02, Al93 1.86", "C148": "H155 1.08, C149 1.38, C146 1.43", "H163": "H164 0.75", "H164": "H163 0.75"}, "bader_charges_e": {"N133": -1.53, "C148": -0.07, "H163": 0.0, "H164": -0.01, "sum over the atoms from the gas": -0.01}, "gap_eV": {"r²SCAN+rVV10": 2.4, "HSE06-D3(BJ)": 3.07}, "dipole_e_Å": -1.17}}, "vibrations": {"method": "r²SCAN+rVV10, harmonic, with imaginary wavenumbers written as negative", "moving_atoms": "H2", "zero_point_energy_less_the_reactants_eV": 0.06, "wavenumbers_per_cm": [4343, 336, 291, 220, 142, 88]}, "positions_Å": "Al93 1.80 9.32 15.06; N133 1.74 9.35 16.92; H134 1.86 8.39 17.25; H135 2.50 9.85 17.36; C146 -2.49 10.42 20.37; C148 -2.41 9.15 21.02; C149 -2.49 7.90 20.43; H155 -2.27 9.16 22.10; H163 0.17 9.11 19.95; H164 0.71 9.21 19.45"}, "reactions": [{"sort": "transfer of its hydrogen to the fragment's acac", "equation": "Ru(acac)(CO)₂* + H₂ → RuH(CO)₂* + Hacac", "reacting_bonds": {"where_the_path's_search_began": "at the grafted Ru, with the molecule's hydrogen going straight to the acac", "bonds_to_form": ["H164–O147", "Ru144–H163"], "bonds_to_break": ["H163–H164"], "bonds_free_to_break_or_stay": ["Ru144–O147", "Ru144–O151"]}, "outcome": "One saddle was found on the path.", "doubts": ["Some of these results are doubtful; see the notes after them."], "values": [{"quantity": "barrier, from the bound molecule to the highest saddle", "eV": {"HSE06-D3(BJ)": 0.38, "optB88-vdW": 0.46, "rev-vdW-DF2": 0.41, "ωB97M-V": 0.52}}, {"quantity": "energy of the highest saddle, from the reactants apart", "eV": {"HSE06-D3(BJ)": 0.3, "rev-vdW-DF2": 0.34, "ωB97M-V": 0.42}}, {"quantity": "reaction energy with all the products on the surface, from the reactants apart", "eV": {"r²SCAN+rVV10": -0.52, "HSE06-D3(BJ)": -0.58, "optB88-vdW": -0.44, "rev-vdW-DF2": -0.46, "ωB97M-V": -0.51, "r²SCAN+rVV10 on a finer k-mesh": -0.52}, "agreement": "The slab's 5 methods with dispersion agree on the sign, and span 0.14 eV, or 27% of r²SCAN+rVV10's value."}, {"quantity": "reaction energy with the by-product in the gas, from the reactants apart", "eV": {"r²SCAN+rVV10": 0.34, "HSE06-D3(BJ)": 0.21, "optB88-vdW": 0.54, "rev-vdW-DF2": 0.3, "ωB97M-V": 0.34, "r²SCAN+rVV10 on a finer k-mesh": 0.34}, "agreement": "The slab's 5 methods with dispersion agree on the sign, and span 0.33 eV, or 97% of r²SCAN+rVV10's value."}, {"quantity": "desorption energy of the by-product, which includes the surface's relaxation afterwards, with no barrier searched for", "eV": {"r²SCAN+rVV10": 0.85, "HSE06-D3(BJ)": 0.79, "optB88-vdW": 0.98, "rev-vdW-DF2": 0.75, "ωB97M-V": 0.85, "r²SCAN+rVV10 on a finer k-mesh": 0.86}, "agreement": "The slab's 5 methods with dispersion agree on the sign, and span 0.23 eV, or 27% of r²SCAN+rVV10's value."}], "states": [{"state": "the path's start", "is": "a minimum", "energy_eV": 0.34, "lengths_Å": {"H164–O147": 1.79, "Ru144–H163": 1.73, "H163–H164": 0.86, "Ru144–O147": 3.37, "Ru144–O151": 3.74}, "other_bonds_since_the_reactants": "Ru144–H164 formed"}, {"state": "the saddle", "is": "a saddle", "lengths_Å": {"H164–O147": 1.51, "Ru144–H163": 1.7, "H163–H164": 0.9, "Ru144–O147": 3.23, "Ru144–O151": 3.82}, "angles_deg": {"H163–H164–O147": 158, "Ru144–O147–H164": 23, "H164–H163–Ru144": 90, "O147–Ru144–H163": 45, "O151–Ru144–H163": 18}, "imaginary_wavenumber_per_cm": 325, "bonded_neighbours_Å": {"Ru144": "H163 1.70, H164 1.92, C161 1.87, C159 1.87, N139 2.15, N129 2.16, N113 2.18", "O147": "C146 1.29", "O151": "C149 1.25", "H163": "H164 0.90, Ru144 1.70", "H164": "H163 0.90, Ru144 1.92"}, "bader_charges_e": {"Ru144": 1.15, "O147": -1.23, "O151": -1.23, "H163": -0.13, "H164": 0.28}, "gap_eV": {"r²SCAN+rVV10": 2.36, "HSE06-D3(BJ)": 2.78}, "dipole_e_Å": -1.35}, {"state": "the path's end", "is": "a minimum", "energy_eV": -0.52, "lengths_Å": {"H164–O147": 1.03, "Ru144–H163": 1.61, "H163–H164": 2.8, "Ru144–O147": 4.52, "Ru144–O151": 5.07}, "bonded_neighbours_Å": {"Ru144": "H163 1.61, C161 1.84, C159 1.85, N139 2.17, N113 2.21, N129 2.26", "O147": "H164 1.03, C146 1.32", "O151": "C149 1.26", "H163": "Ru144 1.61", "H164": "O147 1.03"}, "bader_charges_e": {"Ru144": 1.05, "O147": -1.21, "O151": -1.21, "H163": -0.21, "H164": 0.64}, "gap_eV": {"r²SCAN+rVV10": 2.63, "HSE06-D3(BJ)": 3.2}, "dipole_e_Å": -1.28}, {"state": "the surface after the step", "is": "a minimum", "lengths_Å": {"Ru144–H163": 1.61}, "bonded_neighbours_Å": {"Ru144": "H163 1.61, C161 1.84, C159 1.85, N139 2.17, N113 2.21, N129 2.26", "H163": "Ru144 1.61"}, "bader_charges_e": {"Ru144": 1.04, "H163": -0.23}, "gap_eV": {"r²SCAN+rVV10": 2.57, "HSE06-D3(BJ)": 3.19}, "band_edges_from_the_vacuum_eV": {"r²SCAN+rVV10": {"highest_filled": -6.23, "lowest_empty": -3.66}, "HSE06-D3(BJ)": {"highest_filled": -6.86, "lowest_empty": -3.67}}, "dipole_e_Å": -1.58}, {"state": "the leaving gas", "is": "a molecule of C₅H₈O₂", "lengths_Å": {"H164–O147": 1.03}, "bonded_neighbours_Å": {"O147": "H164 1.03, C146 1.31", "O151": "C149 1.25", "H164": "O147 1.03"}, "bader_charges_e": {"O147": -1.2, "O151": -1.2, "H164": 0.64}, "homo_lumo_gap_eV": {"r²SCAN+rVV10": 4.08, "HSE06-D3(BJ)": 4.96}}], "vibrations_at_its_top": {"method": "r²SCAN+rVV10, harmonic, with imaginary wavenumbers written as negative", "moving_atoms": "C5H14O2", "zero_point_energy_less_the_reactants_eV": 0.12, "wavenumbers_per_cm": [3491, 3475, 3392, 3312, 3299, 3164, 3130, 3128, 3083, 3081, 3022, 3013, 2397, 1691, 1638, 1533, 1492, 1484, 1468, 1463, 1451, 1432, 1380, 1361, 1238, 1235, 1220, 1172, 1107, 1060, 1039, 1034, 1028, 1020, 1010, 971, 926, 907, 899, 888, 803, 670, 658, 650, 643, 571, 557, 525, 458, 405, 361, 263, 184, 165, 150, 136, 97, 84, 72, 55, 30, 25, -342]}, "positions_Å": {"the saddle": "N113 -3.80 9.19 16.95; N129 -6.21 7.73 16.93; N139 -3.46 6.30 16.92; Ru144 -4.51 7.61 18.27; C145 -0.63 10.84 20.48; C146 -0.94 9.45 19.97; O147 -1.98 9.38 19.21; C148 -0.11 8.41 20.36; C149 -0.15 7.02 20.01; C150 1.03 6.19 20.50; O151 -1.03 6.46 19.34; H152 -0.55 11.54 19.64; H153 0.28 10.88 21.07; H154 -1.47 11.18 21.08; H155 0.72 8.70 21.00; H156 1.94 6.48 19.98; H157 1.21 6.35 21.56; H158 0.83 5.14 20.31; C159 -5.25 8.85 19.45; C161 -5.15 6.25 19.37; H163 -3.12 7.30 19.20; H164 -2.86 8.16 19.09", "the surface after the step": "N113 -3.75 9.20 16.94; N129 -6.20 7.71 16.93; N139 -3.46 6.24 16.90; Ru144 -4.41 7.59 18.31; C159 -5.04 8.84 19.52; C161 -4.88 6.25 19.47; H163 -3.00 7.63 19.08"}, "notes_on_the_results": {"doubts": ["The path's start lies 0.42 eV above the adsorbed complex. No path up to it was converged, so a higher saddle may lie there."]}}], "rates": {"about": "Rates are by transition-state theory, from each named method's energies on r²SCAN+rVV10's structures, with a value for each temperature. The spread is the range of the methods' logarithms. rev-vdW-DF2 and optB88-vdW are close kin, so their agreement shows little. Gases are ideal, with their translation, rigid rotation, symmetry number and spin. Calculated vibrations are r²SCAN+rVV10's harmonic ones, of the whole molecule and of the surface's light atoms that it engages. A small imaginary one counts as real, and any under 50 cm⁻¹ is raised to that. Every site is taken to cover 0.2 nm², to match the calculated one, to ignore its neighbours and to trap each molecule that strikes it while it's empty. Desorption follows from that by detailed balance. “At once” marks a constant over kT/h, about 10¹³ s⁻¹, where this theory fails and no spread is given. A reaction's rate is how fast an unreacted site is converted for good, if that were its only reaction. A product can fall back until its by-product leaves, or until a further step uses it up, which is assumed to take a second. Only the time that a site spends unreacted is counted, so a rate can exceed that step's. The rate includes the wait for a molecule, so it can't exceed the collisions, and methods that all reach that limit may still differ on the barrier. Tunnelling, other conformers and a weakly bound molecule's free gliding are left out, so the spread isn't the whole error. These are single steps on an ideal face, and not rates of growth.", "celsius": [150, 250, 350, 450], "gas_pressure_Pa": 10, "log10_collisions_with_a_site_per_second": [5.3, 5.2, 5.2, 5.1], "the_whole_molecule": {"vibrations": "calculated", "entropy_of_adsorption_J_per_mol_K_at_250_C_and_1_bar": -78, "desorption": {"log10_rate_constant_per_second": {"r²SCAN+rVV10": ["at once", "at once", "at once", 13.1], "rev-vdW-DF2": ["at once", "at once", "at once", 13.2], "optB88-vdW": [12.9, 12.9, 12.9, 12.9], "HSE06-D3(BJ)": ["at once", "at once", "at once", 13.1], "ωB97M-V": [12.9, 13.0, 13.0, 13.0], "spread": [null, null, null, 0.3]}}, "log10_share_of_sites_taken_if_it_did_not_react": {"r²SCAN+rVV10": [-8.0, -8.0, -8.0, -8.0], "rev-vdW-DF2": [-8.0, -8.0, -8.0, -8.0], "optB88-vdW": [-7.6, -7.7, -7.8, -7.8], "HSE06-D3(BJ)": [-7.9, -7.9, -8.0, -8.0], "ωB97M-V": [-7.7, -7.8, -7.8, -7.8], "spread": [0.4, 0.3, 0.2, 0.2]}}, "reactions": [{"equation": "Ru(acac)(CO)₂* + H₂ → RuH(CO)₂* + Hacac", "vibrations": "calculated", "over_its_transition_state_from_the_bound_molecule": {"log10_prefactor_per_second_at_250_C": 10.8, "arrhenius_activation_energy_eV_at_250_C": {"r²SCAN+rVV10": 0.42, "rev-vdW-DF2": 0.41, "optB88-vdW": 0.45, "HSE06-D3(BJ)": 0.37, "ωB97M-V": 0.51}, "log10_rate_constant_per_second": {"rev-vdW-DF2": [5.9, 6.9, 7.9], "optB88-vdW": [5.4, 6.4, 7.1, 7.6], "HSE06-D3(BJ)": [6.3, 7.2, 8.2], "ωB97M-V": [4.6, 6.6, 7.2]}}, "log10_reverse_rate_constant_per_second": {"rev-vdW-DF2": [4.7, 6.3, 7.4, 8.2], "optB88-vdW": [4.8, 6.4, 8.3], "HSE06-D3(BJ)": [3.7, 5.5, 7.6], "ωB97M-V": [3.1, 5.0, 6.3]}, "desorption_of_its_by_product": {"log10_prefactor_per_second_at_250_C": 16.8, "arrhenius_activation_energy_eV_at_250_C": {"r²SCAN+rVV10": 0.75, "rev-vdW-DF2": 0.65, "optB88-vdW": 0.87, "HSE06-D3(BJ)": 0.68, "ωB97M-V": 0.75}, "log10_rate_constant_per_second": {"r²SCAN+rVV10": [7.9, 9.6, 10.8, 11.6], "rev-vdW-DF2": [9.1, 10.6, 11.6, 12.3], "optB88-vdW": [6.4, 8.4, 9.8, 10.7], "HSE06-D3(BJ)": [8.7, 10.3, 11.3, 12.0], "ωB97M-V": [7.9, 9.6, 10.8, 11.6], "spread": [2.7, 1.8, 1.6]}}, "log10_chance_that_a_colliding_molecule_reacts_before_it_leaves": {"rev-vdW-DF2": [-6.4, -5.2], "HSE06-D3(BJ)": [-6.0, -5.4, -4.9], "ωB97M-V": [-8.3, -7.2, -6.4]}, "log10_rate_per_site_per_second": {"rev-vdW-DF2": [-2.1, -1.2, -0.5, -0.1], "optB88-vdW": [-0.6], "HSE06-D3(BJ)": [-1.6, -0.8], "ωB97M-V": [-3.1, -2.0, -1.2]}}]}, "notes_on_the_results": {"doubts": ["The slab is undoped, so the field of the crystal's spontaneous polarisation isn't screened by carriers. Its lowest empty level lies at its back, which narrows its gap and can take an adsorbate's electron."]}, "run_times": ["r²SCAN+rVV10 relaxation, with the learned potential PET-MAD choosing the steps, 5 runs (149 to 164 atoms): 113 to 558 s each on 16 vCPUs (AMD EPYC, Intel Xeon).", "r²SCAN+rVV10 single point, with a search for lower electronic states, 9 runs (149 to 164 atoms): 103 to 391 s each on 16 vCPUs (AMD EPYC, Intel Xeon).", "r²SCAN+rVV10 relaxation of a molecule in the DFT code, with the learned potential PET-MAD choosing the steps, 2 runs (2 to 15 atoms): 13 to 98 s each on 8 vCPUs (AMD EPYC, Intel Xeon).", "r²SCAN+rVV10 single point of a molecule in the DFT code, with a search for lower electronic states, 4 runs (2 to 15 atoms): 18 to 101 s each on 8 vCPUs (AMD EPYC, Intel Xeon).", "search for the step's paths with the learned potential PET-MAD and D3(BJ) (164 atoms): 9,549 s on 16 vCPUs (AMD EPYC).", "first guesses at the step's saddles with the learned potential PET-MAD and D3(BJ) (164 atoms): 963 s on 16 vCPUs (AMD EPYC).", "searches for saddles and their ends with a learned potential, and not DFT, 3 runs (164 atoms): 18 to 424 s each on one shared H100.", "turning groups about their bonds, with no energies: 4 s on 4 vCPUs (Intel Xeon).", "checks of the proposed structures with the learned potential PET-MAD and D3(BJ) (164 atoms): 677 s on 8 vCPUs (Intel Xeon).", "r²SCAN+rVV10 search for saddles and their ends in the DFT code, with the learned potential PET-MAD choosing the steps (164 atoms): 3,658 s on 32 vCPUs (Intel Xeon).", "r²SCAN+rVV10 search for saddles and their ends in the DFT code, with the learned potential PET-MAD choosing the steps, 2 runs (164 atoms): 2,817 to 3,324 s each on 16 vCPUs (Intel Xeon).", "anneals by molecular dynamics, and relaxations with a learned potential, and not DFT (149 atoms): 50 s on one shared H100.", "rev-vdW-DF2 single point of a molecule in the DFT code, with a search for lower electronic states, 2 runs (2 to 15 atoms): 10 to 78 s each on 8 vCPUs (AMD EPYC, Intel Xeon).", "optB88-vdW single point of a molecule in the DFT code, with a search for lower electronic states, 2 runs (2 to 15 atoms): 10 to 22 s each on 8 vCPUs (AMD EPYC).", "HSE06-D3(BJ) single point of a molecule in the DFT code, with a search for lower electronic states, 2 runs (2 to 15 atoms): 9 to 121 s each on 8 vCPUs (AMD EPYC, Intel Xeon).", "ωB97M-V single point of a molecule in the DFT code, with a search for lower electronic states, 2 runs (2 to 15 atoms): 25 to 68 s each on 8 vCPUs (AMD EPYC).", "rev-vdW-DF2 single point, with a search for lower electronic states (162 atoms): 123 s on 16 vCPUs (Intel Xeon).", "optB88-vdW single point, with a search for lower electronic states (162 atoms): 70 s on 16 vCPUs (Intel Xeon).", "HSE06-D3(BJ) single point, with a search for lower electronic states (162 atoms): 393 s on 16 vCPUs (Intel Xeon).", "ωB97M-V single point, with a search for lower electronic states (162 atoms): 847 s on 16 vCPUs (AMD EPYC).", "rev-vdW-DF2 single points on 4 structures in the DFT code, with a search for lower electronic states (164 atoms): 702 s on 16 vCPUs (Intel Xeon).", "optB88-vdW single points on 4 structures in the DFT code, with a search for lower electronic states (164 atoms): 330 s on 16 vCPUs (Intel Xeon).", "HSE06-D3(BJ) single points on 4 structures in the DFT code, with a search for lower electronic states (164 atoms): 1,274 s on 16 vCPUs (Intel Xeon).", "ωB97M-V single points on 4 structures in the DFT code, with a search for lower electronic states (164 atoms): 3,054 s on 16 vCPUs (AMD EPYC).", "r²SCAN+rVV10 single points on 4 structures in the DFT code, with a search for lower electronic states (164 atoms): 2,433 s on 16 vCPUs (Intel Xeon).", "r²SCAN+rVV10 force constants by finite differences in the DFT code, 9 runs (149 to 164 atoms): 135 to 1,628 s each on 16 vCPUs (AMD EPYC, Intel Xeon).", "r²SCAN+rVV10 force constants by finite differences in the DFT code, 2 runs (2 to 15 atoms): 25 to 1,285 s each on 8 vCPUs (AMD EPYC, Intel Xeon)."]}